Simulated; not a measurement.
{"formula": "SrLaBi", "space_group": "I4/mmm", "property": "electric field gradients and quadrupole couplings", "method": {"name": "r²SCAN+rVV10", "program": "dft", "known_error": "In our tests on 74 crystals, none a known magnet or with a U, 83 quadrupole couplings lay typically 10% from the measured ones, but small ones can be far off, and in four salts with nearly degenerate d orbitals Fe's Mössbauer splittings were mostly 1.6 to 3 times too large."}, "notes": ["The gradients are for atoms at rest. Vzz is the tensor's principal value of largest size. A coupling is the size of eQVzz/h, for the isotope's tabulated quadrupole moment Q (Stone, IAEA, INDC(NDS)-0833, 2021, and for Bi arXiv:2503.19488). The gradients are calculated with harder PAW data than usual, which can change the gradients at elements other than Bi by about a tenth.", "Spin–orbit coupling is left out, which can move the gradients at and beside Bi. In our tests it moved some heavy elements' by next to nothing, and Bi's in Bi₂Se₃ by over half.", "The gradients are those of the magnetic state, whose order, uneven filling of the orbitals or slight distortion can give a site a gradient or an asymmetry that the structure's symmetry forbids. Where it makes a site's atoms differ, the largest is given. An NQR line leaves out the hyperfine field of that order, which would split it."], "caution": "Some of these results are doubtful; see the notes after them.", "structure": {"cell": {"a": 4.844, "c": 18.458}, "sites": [["Sr", "4e", 0, 0, 0.1771], ["La", "4c", 0, 0.5, 0], ["Bi", "4e", 0, 0, 0.3641]], "relaxed_in": "r²SCAN+rVV10", "starting_structure": "a calculated one, made by putting other elements into a structure from the Materials Project or the Crystallography Open Database and relaxing it with the learned potential PET-OMat"}, "values": {"sites": {"Sr": {"Vzz_1e21_V_per_m2": -1.44, "asymmetry": 0.0, "isotope": "87Sr", "quadrupole_coupling_size_MHz": 10.7, "highest_NQR_line_MHz": 1.78}, "La": {"Vzz_1e21_V_per_m2": -11.1, "asymmetry": 0.84, "isotope": "139La", "quadrupole_coupling_size_MHz": 55.0, "highest_NQR_line_MHz": 10.9}, "Bi": {"Vzz_1e21_V_per_m2": 1.2, "asymmetry": 0.0, "Vzz_axis": "along c (towards a neighbouring Sr)", "isotope": "209Bi", "quadrupole_coupling_size_MHz": 12.3, "highest_NQR_line_MHz": 2.04}}}, "ground_state": {"method": "r²SCAN+rVV10", "program": "dft", "energy_above_hull_meV_per_atom": 12, "magnetic_order": "ferromagnetic", "kind_of_order_is_decided_in_this_method": false}, "notes_on_the_results": {"notes": ["By Löwdin's projections, Bi's p orbital along the axis of Vzz holds 1.29 electrons, and the two across it 1.31 each on average. These counts move charge from anions to cations, so they compare only between sites with like neighbours, and to about 0.03 electron. In our tests an imbalance of under 0.2 electron followed the gradient poorly.", "At Sr and La, a coarser mesh of k-points may change the gradient by up to a quarter, or by 0.04 × 10²¹ V/m² where it is small.", "Where the asymmetry is near 1, Vzz's sign and axis say little.", "The remaining notes are on the crystal's structure and ground state.", "The magnetic order is undecided, since the lowest states are too close to rank with confidence. DFT often gives a metal weak moments that the real one lacks, so this one's may not be real."]}, "run_times": {"this_property": ["r²SCAN+rVV10 single point with electric field gradients, 2 runs (6 atoms, spin-polarised, 800 eV cutoff): 1.8 min (1,125 k-points) and 2.4 min (1,728 k-points) on 16 vCPUs (AMD EPYC).", "r²SCAN+rVV10 single point (6 atoms, 400 k-points, spin-polarised): 1.9 min on 4 vCPUs (AMD EPYC).", "Together these used 75 vCPU-minutes."]}}